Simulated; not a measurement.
{"formula": "RbClO4", "space_group": "Pnma", "property": "orbital make-up of the electronic states", "method": {"name": "r²SCAN, with Löwdin's projections of the states", "program": "our DFT code", "known_error": "In our tests on 61 crystals, our DFT code and VASP agreed within 0.05 eV on a centre and 1 point on a share nine times in ten, but another choice of orbitals often changes a share by 10 to 60% of itself, and typically moves a centre by 0.1 eV, or by 0.3 for an early metal's d and 0.7 for a metal's p."}, "notes": ["Our DFT code projects the states on free atoms' orbitals, made orthogonal by Löwdin's method, and our own script averages over energy, so counts and shares are approximate.", "A shell's centre is the mean energy of the middle 80% of its filled states, over all its element's atoms, and its marks are the means around their 10% and 90% points. Its count includes its share of the bonds, so a formally empty shell has one too.", "What a shell has below the lowest energy that is counted, as in the 2s bands of N, O and F, is left out, so its count can be short.", "Energies are from the valence-band top, and states are counted down to −12 eV, or −17 for Rb 4p. A shell may have gaps between its marks, so its centre is a mean and needn't be a level. Weight in a distant band can pull a mark far out, and the centre too.", "The shares of the highest filled and the lowest empty state are means over any states that are degenerate with them. Those within 0.3 eV can differ, since a flatter band nearby can outweigh that state.", "These states are calculated without spin–orbit coupling, which would split Rb 4p.", "The remaining notes are on the crystal's structure and ground state.", "The gap in r²SCAN is typically 20 to 30% too narrow, by our tests."], "caution": "Some of these results are doubtful; see the notes after them.", "structure": {"cell": {"a": 9.263, "b": 5.772, "c": 7.482}, "sites": [["Rb", "4c", 0.182, 0.25, 0.1608], ["Cl", "4c", 0.0685, 0.25, 0.6901], ["O", "4c", 0.1859, 0.25, 0.5623], ["O", "4c", 0.4312, 0.25, 0.9005], ["O", "8d", 0.0799, 0.0455, 0.8028]], "relaxed_in": "r²SCAN", "starting_structure": "a measured one from the Crystallography Open Database"}, "values": {"filled_shells": {"Rb 4p": {"electrons_per_atom": 6.0, "centre_eV": -7.69, "lower_mark_eV": -7.9, "upper_mark_eV": -7.0}, "Cl 3p": {"electrons_per_atom": 1.4, "centre_eV": -6.91, "lower_mark_eV": -7.5, "upper_mark_eV": -5.7}, "O 2p": {"electrons_per_atom": 4.7, "centre_eV": -2.48, "lower_mark_eV": -7.2, "upper_mark_eV": -0.1}}, "shares_within_0.3_eV_of_the_valence_band_top_percent": {"O 2p": 99, "the rest": 1}, "shares_within_0.3_eV_of_the_conduction_band_bottom_percent": {"O 2p": 17, "the rest": 83}, "shares_of_the_highest_filled_state_percent": {"O 2p": 99, "the rest": 1}, "shares_of_the_lowest_empty_state_percent": {"O 2p": 15, "the rest": 85}}, "ground_state": {"method": "r²SCAN", "program": "our DFT code", "energy_above_hull_meV_per_atom": 19, "magnetic_order": "none"}, "notes_on_the_results": {"notes": ["The highest energy at which Rb 4p holds most of the states is −7.50 eV, and the next band begins 0.35 eV above that.", "The rest of the states lies in shells that aren't named, such as most elements' outer s, or in no orbital, as between the atoms. At the conduction-band bottom it is so large that the named shells are a poor description. Most metals' empty p shells aren't projected on, so their neighbours' counts and shares take in part of that weight."]}, "run_times": {"this_property": ["Our DFT code, r²SCAN single point with density of states (24 atoms, 60 k-points, 480-point k-mesh for the density of states): 42 s on 16 vCPUs (AMD EPYC)."]}}